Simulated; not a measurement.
{"formula": "Ti5Pd4Zn", "space_group": "Pmmm", "property": "Bader charges", "method": {"name": "r²SCAN, with Bader's analysis of the density", "program": "our DFT code", "known_error": "In our tests on over 100 crystals, our DFT code's and VASP's mean charges of an element differed by 0.01 e in the median, and by about 0.3 e at most, in perchlorates, where our DFT code's match a calculation with all the electrons."}, "notes": ["Sites are numbered by element in the order of the structure's list, and are given only where an element's atoms differ by 0.05 e or more.", "A Bader charge is not an oxidation state: in a salt it's usually smaller, and in an alloy it also counts how the atoms share the space.", "Our own script averages the atoms' charges, and gives any maximum of the density on a bond between two like atoms of a non-metal or metalloid to those atoms.", "Electrons between the atoms, as in an electride, count as an atom's unless the density has a maximum there.", "The remaining notes are on the crystal's structure and ground state.", "r²SCAN can give a metal moments that are too large, or that the real one lacks, and can choose the wrong order."], "structure": {"cell": {"a": 2.83, "b": 3.859, "c": 14.12}, "sites": [["Ti", "1a", 0, 0, 0], ["Ti", "2q", 0, 0, 0.2003], ["Ti", "2q", 0, 0, 0.4018], ["Pd", "2t", 0.5, 0.5, 0.1003], ["Pd", "2t", 0.5, 0.5, 0.3019], ["Zn", "1h", 0.5, 0.5, 0.5]], "relaxed_in": "r²SCAN", "starting_structure": "a calculated one from the Alexandria database"}, "values": {"mean_charges_e": {"Ti": 1.2, "Pd": -1.3, "Zn": -0.83}, "charges_of_unlike_sites_e": {"Ti1": 1.25, "Ti2": 1.25, "Ti3": 1.13, "Pd1": -1.26, "Pd2": -1.33}, "mean_basin_volumes_Å3": {"Ti": 11.1, "Pd": 20.4, "Zn": 17.3}}, "ground_state": {"method": "r²SCAN", "program": "our DFT code", "energy_above_hull_meV_per_atom": 41, "magnetic_order": "antiferromagnetic"}, "notes_on_the_results": {"notes": ["The remaining notes are on the crystal's structure and ground state.", "The crystal's relaxation began in space group P4/mmm with 10 atoms in the primitive cell, and didn't keep that symmetry."]}, "run_times": {"this_property": ["Our DFT code, r²SCAN single point with Bader charges (20 atoms, 288 k-points, spin-polarised): 2.0 min on 16 vCPUs (Intel Xeon)."]}}